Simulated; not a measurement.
{"formula": "MgCrO4", "space_group": "Cmcm", "property": "point defect", "of": {"defect": "C on O's site", "site_is_one_of": [["O", "8f", 0, 0.2467, 0.0438], ["O", "8g", 0.2479, 0.973, 0.25]]}, "method": {"name": "r²SCAN supercell at one k-point, searched from several starting structures in PBEsol, corrected for its size, and set against HSE06's band edges", "program": "VASP 6.6.1, with our DFT code for the band edges and the permittivity, and pydefect 0.10.1 for the correction", "known_error": "Twenty-four acceptors' levels were 0.26 eV from measured ones on average, and mostly too deep; formation energies were 0.5 eV off for Schottky and Frenkel pairs, nearly all in halides, and a like calculation of neutral oxygen vacancies was 0.8 eV off."}, "notes": ["Charges from +4 to −2 were calculated, in a supercell of 96 atoms whose images lie 11.0 Å apart. There, at one mean-value k-point, away from Γ, VASP relaxed 21 defect structures with PBEsol, and then, with r²SCAN, the best at each charge that the defect held. A relaxation stops, often at its first step in the second functional, once it is predicted to gain under 4 meV more in the first or 8 meV in the second, and that gain is counted. One that runs out of steps may have up to 50 meV left. The size correction (after Kumagai and Oba) uses a static permittivity of 5.9 to 9.6 by axis.", "The remaining notes are on the crystal's structure and ground state.", "In a chromate or an alkali metal's vanadate, the gap in r²SCAN can be too wide, as four were by 15 to 23% in our tests."], "caution": "Some of these results are doubtful; see the notes after them.", "values": {"stable_charges": null, "transition_levels": null, "formation_energy_with_fermi_level_at_valence_band_top_eV": null, "formation_energy_with_fermi_level_in_mid_gap_eV": null}, "structure": {"cell": {"a": 5.485, "b": 8.314, "c": 6.345}, "sites": [["Mg", "4a", 0, 0, 0], ["Cr", "4c", 0, 0.3587, 0.25], ["O", "8f", 0, 0.2467, 0.0438], ["O", "8g", 0.2479, 0.973, 0.25]], "relaxed_in": "r²SCAN", "starting_structure": "a calculated one from the Materials Project"}, "ground_state": {"method": "r²SCAN", "program": "our DFT code", "energy_above_hull_meV_per_atom": 0, "magnetic_order": "none"}, "notes_on_the_results": {"notes": ["The band edges are HSE06's, by our DFT code, 3.8 eV apart. Aligned by the mean electrostatic potential, HSE06's valence-band top lies 0.67 eV below r²SCAN's, and its conduction-band bottom 0.46 eV above r²SCAN's, whose gap is 2.65 eV with the supercell's settings. Unless it is said below, a deep level stays put while those edges move, so its depth changes by that edge's shift.", "The defect's levels aren't settled, since at a charge of +4, +1 and −1 a run didn't finish or didn't settle.", "The study goes on without counting those runs of the defect, so none of the numbers below is settled. As the Fermi level rises through the gap, the defect's charge goes from +4 to +3, then +1, then 0. (+4/+3) lies 0.11 eV above the valence-band top and 3.67 eV below the conduction-band bottom. (+3/+1) isn't settled: it comes out 2.31 eV above the valence-band top and 1.48 eV below the conduction-band bottom, but would move towards the trapped electron's level by as much as that one is too deep, divided by its change of charge. The crossing (+3/+2) doesn't depend on that, and lies 2.41 eV above the valence-band top. (+1/0) isn't settled: at a charge of 0, a further electron may well be held like the one before it, but this method can't show by how much. It isn't known whether the defect can turn negative.", "At a charge of +2, it has 1 O at 1.19 Å, where O had 1 Cr at 1.68 Å (of which 1 Cr is now 2.18 Å away), and lies 1.5 Å off the site, and one Cr atom has moved 1.5 Å away from the defect's site. At a charge of +3, with one unpaired electron and 80% of the atoms' spin on one Cr, it has 1 O at 1.16 Å, where O had 1 Cr at 1.68 Å (of which 1 Cr is now 3.00 Å away), and lies 1.6 Å off the site, and one Cr atom has moved 1.7 Å away from the defect's site. At a charge of +4, it has 1 O at 1.16 Å, where O had 1 Cr at 1.68 Å (of which 1 Cr is now 3.12 Å away), and lies 1.6 Å off the site, and one Cr atom has moved 1.8 Å away from the defect's site. At a charge of +1 the defect has the trapped electron. 73% of its orbital is on one Cr, with 22% in all on two O nearby. The Cr's 6 bonds to O, of 1.61 to 2.30 Å, change by between −0.08 and +0.15 Å.", "Formation energy, not settled: 6.54 eV with the Fermi level in mid-gap (0.75 eV at the valence-band top and 9.01 eV or less at the conduction-band bottom), with chemical potentials, counted from the elements at 0 K, of −3.16 eV for C and −0.98 eV for O, in equilibrium with solid MgO from the Materials Project, solid MgCO₃ from the Materials Project and solid MgCr₂O₄ from the Materials Project. By these energies the crystal can't form from O₂ at 1000 K and 1 bar (−1.10 eV for O), so the growth that needs the least of that gas is taken, whether or not it is the best.", "At a charge of +1 the defect can capture a hole from the valence-band top, which frees 2.20 eV. Its luminescence isn't settled, since its levels aren't, so these numbers are only for information. The atoms then move, by 1.8 amu^½ Å in mass-weighted distance, and give 0.84 eV to phonons, so the emission peaks at 1.36 eV. Of that relaxation, 0.37 eV is the correction for the cell's size, mostly for the ions' polarisation beyond it. The motion and its forces are only those within the cell. By the forces that set off that motion, the phonons' mean energy is 79 meV, and so the Huang–Rhys factor is 11. That makes the band 0.61 eV wide at half its height in the cold, and 0.64 eV at 300 K. The two states' parabolas cross 0.55 eV up, which is the classical barrier to capture without light. Any error in HSE06's gap passes into these energies. This capture is at the level (+2/+1), 2.20 eV above the valence-band top and 1.58 eV below the conduction-band bottom. That isn't among the levels above, since the state at a charge of +2 misses being stable by 0.10 eV where it comes nearest. In that state, it has 1 O at 1.19 Å, where O had 1 Cr at 1.68 Å (of which 1 Cr is now 2.18 Å away), and lies 1.5 Å off the site, and one Cr atom has moved 1.5 Å away from the defect's site.", "At a charge of +4 and −1 at least one starting structure didn't settle, or rearranged the whole cell, and is left out. It didn't settle on every site, so a lower one may have been missed. That near the valence-band top, and at so high a charge, (+4/+3) may not lie in the gap at all, given the error of the correction for the cell's size.", "These further numbers aren't settled. By r²SCAN's own states, at +4, +3, +2, 0, −1 and −2, without the trapped one, (+2/−1) lies 0.44 eV below the conduction-band bottom.", "No charge more positive than +4 was calculated, though it may reach one, so a level may be missing, and the formation energy too high. Only the nearest neighbours are listed, so longer bonds may be left out."]}, "run_times": {"this_property": ["Our DFT code, r²SCAN single point (12 atoms, 60 k-points): 5 s on 4 vCPUs (AMD EPYC).", "Our DFT code, HSE06 single point with band energies (12 atoms, 84 k-points, bands at 1 k-point): 33 s on 16 vCPUs (AMD EPYC).", "Our DFT code, r²SCAN single point with band energies (12 atoms, 180 k-points, bands at 4 k-points): 7 s on 4 vCPUs (AMD EPYC).", "Our DFT code, r²SCAN DFPT Γ-point phonons, permittivity and Born charges with their ground state (12 atoms, 128 k-points, further k-points of its own for the field's response): 27 s on 16 vCPUs (AMD EPYC).", "pydefect, finite-size charge corrections, 27 runs: 2 to 5 s each on 4 vCPUs, summing to 72 s.", "Its runs, timed or not, include those on the perfect crystal, and any on an element, but not those behind its hull of competing phases."]}}